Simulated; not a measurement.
{"formula": "Cu4O3", "space_group": "I4_1/amd", "property": "magnetic ground state among collinear orders", "method": {"name": "r²SCAN", "program": "dft", "known_error": "On insulators without a U in our tests, it told rightly whether a magnet has a net moment or is an antiferromagnet in 124 of 135, missed measured ordered moments by 0.4 μB on average, and gave an order to 9 of 22 that really have none."}, "notes": ["The moments are spins alone, and a site's is that within a sphere whose radius is about 0.4 of its atom's shortest bond.", "A label such as Cu1 counts that element's sites, in the structure's order.", "r²SCAN binds monovalent Cu in oxides too weakly against divalent Cu and the metal, by about 0.1 eV for each Cu atom in our test against measurement. So it makes Cu₂O unstable against CuO and Cu, though the real one is stable."], "caution": "Some of these results are doubtful; see the notes after them.", "values": {"magnetic_order": "antiferromagnetic", "kind_of_order_is_decided_in_this_method": true, "net_moment_μB_per_formula_unit": 0.0, "site_moments_μB": {"Cu1": [0.57, -0.57], "O2": [0.15, -0.15, 0.0]}, "list_of_orders": [{"order": "the ground state's order (spins opposed in half of the Cu1–Cu1 pairs at 2.90 Å, 3/4 at 3.20 Å and half at 5.71 Å)", "energy_meV_per_magnetic_atom": -28}, {"order": "spins opposed in half of the Cu1–Cu1 pairs at 2.90 Å, 1/4 at 3.20 Å and half at 5.71 Å", "energy_meV_per_magnetic_atom": -22}, {"order": "spins opposed in all of the Cu1–Cu1 pairs at 2.90 Å, half at 3.20 Å and all at 5.71 Å", "energy_meV_per_magnetic_atom": -19.3}, {"order": "spins opposed in all of the Cu1–Cu1 pairs at 2.90 Å, half at 3.20 Å and none at 5.71 Å", "energy_meV_per_magnetic_atom": -16.0}, {"order": "parallel spins", "energy_meV_per_magnetic_atom": 0}]}, "structure": {"origin_choice": 2, "cell": {"a": 5.799, "c": 9.845}, "sites": [["Cu", "8c", 0, 0, 0], ["Cu", "8d", 0, 0, 0.5], ["O", "4a", 0, 0.75, 0.125], ["O", "8e", 0, 0.25, 0.1366]], "relaxed_in": "r²SCAN", "starting_structure": "a measured one from the Crystallography Open Database"}, "measured": ["The measured magnetic order is antiferromagnetic, noncollinear, with k = (1/2, 1/2, 1/2), at low temperature (quoted by Inosov, arXiv:1806.10967, 2018).", "The measured ordered moment of its Cu atoms is 0.46 μB, on Cu²⁺, the only magnetic site, by neutron diffraction, on a natural single crystal (quoted by Ritter, Experimental Report INTER-421, 2018).", "A real order can be non-collinear, or repeat over a longer distance than any of the few arrangements that are calculated.", "An ordered moment that is measured by neutrons includes the orbital part, and in an antiferromagnet is lowered by zero-point fluctuations of the spins, while a calculated one is the spin within a sphere."], "ground_state": {"method": "r²SCAN", "program": "dft", "energy_above_hull_meV_per_atom": 13}, "notes_on_the_results": {"notes": ["By their coarse meshes of k-points, the list's energies can be several meV off.", "Spins are opposed in half of the Cu1–Cu1 pairs at 2.90 Å and in 3/4 at 3.20 Å.", "This is the lowest state found from nine collinear starts. The list's distances and energies, per magnetic atom, are from rougher runs with fewer k-points, on the structure relaxed from parallel spins. With the two compared states relaxed and with the full k-points, this state lies 30 meV per magnetic atom below parallel spins. The list leaves out further states, from −15.5 up. In the list, the state at 0 is a metal. The atoms that count as magnetic here are half of the Cu.", "In its magnetic order, a distortion strains the crystal by up to 0.4% and shifts atoms by up to 0.02 Å, which is averaged out in the structure that is given.", "Without a U, the gap in r²SCAN of a compound with moments on an open d shell can be several times too narrow."]}}